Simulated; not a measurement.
{"formula": "SrCaSnCl6", "space_group": "P4_2nm", "property": "Bader charges", "method": {"name": "r²SCAN+rVV10, with Bader's analysis of the density", "program": "our DFT code", "known_error": "In our tests on over 100 crystals, our DFT code's and VASP's mean charges of an element differed by 0.01 e in the median, and by about 0.3 e at most, in perchlorates, where our DFT code's match a calculation with all the electrons."}, "notes": ["A Bader charge is not an oxidation state: in a salt it's usually smaller, and in an alloy it also counts how the atoms share the space.", "Our own script averages the atoms' charges, and gives any maximum of the density on a bond between two like atoms of a non-metal or metalloid to those atoms.", "The values leave out spin–orbit coupling.", "The remaining notes are on the crystal's structure and ground state.", "The gap of a halide in r²SCAN+rVV10 is typically 25 to 35% too narrow, by our tests.", "With spin–orbit coupling a gap in r²SCAN+rVV10 is usually too narrow, so it needn't be nearer the real one than the gap without."], "structure": {"cell": {"a": 6.532, "c": 12.951}, "sites": [["Sr", "2a", 0, 0, 0], ["Ca", "2a", 0, 0, 0.3333], ["Sn", "2a", 0, 0, 0.6671], ["Cl", "4c", 0.1906, 0.1906, 0.4944], ["Cl", "4c", 0.1948, 0.1948, 0.1742], ["Cl", "4c", 0.2036, 0.2036, 0.8314]], "relaxed_in": "r²SCAN+rVV10", "starting_structure": "a calculated one from the Alexandria database"}, "values": {"mean_charges_e": {"Sr": 1.64, "Ca": 1.61, "Sn": 1.38, "Cl": -0.77}, "mean_basin_volumes_Å3": {"Sr": 19.0, "Ca": 13.3, "Sn": 22.6, "Cl": 36.5}}, "ground_state": {"method": "r²SCAN+rVV10", "program": "our DFT code", "energy_above_hull_meV_per_atom": 64, "magnetic_order": "none"}, "run_times": {"this_property": ["Our DFT code, r²SCAN+rVV10 single point with Bader charges (18 atoms, 64 k-points): 51 s on 4 vCPUs (Intel Xeon)."]}}